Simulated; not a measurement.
{"formula": "LiMnInF6", "space_group": "P4_2nm", "property": "relaxed structure and formation energy", "method": {"name": "r²SCAN+U (U = 1.7 eV on Mn)", "program": "dft", "known_error": "On oxides and halides with a U in our tests, it missed measured formation enthalpies by 0.03 eV per atom and volumes by 1% on average. Its competing phases and elements may have used any of our builds. Put on one zero, their energies agreed within 0.13 meV per atom in nine of ten, but about one magnetic run in fifty ended in another state."}, "notes": ["A learned potential took the relaxation's first steps, and DFT finished it. No distortion of lower symmetry was looked for, except any that an order of spins or orbitals brings, so the crystal may be unstable against one.", "The hull is built from a list of measured and predicted phases of these elements, in the same method. Most of those were relaxed by a learned potential and then loosely by DFT, which in a few left the potential's cell as it was.", "The energies of the metals with a U, and of O₂, F₂ and Cl₂, each have a shift that is fitted to measured formation enthalpies.", "In our tests on fluorides of Cr and Co, the method favoured the metal's higher valence by about 0.2 eV per metal atom, which bears on the energy above the hull.", "A label such as F1 counts that element's sites, in the structure's order.", "The formation energy is relative to bcc Li, Mn's fitted energy, tetragonal In and F₂'s fitted energy.", "In our tests on five chlorides and bromides, the gap in r²SCAN with a U was up to 1.5 eV too narrow. We have tested no fluoride, whose gap may be several eV too narrow.", "r²SCAN+U can choose the wrong magnetic order, or give one to a crystal that really has none."], "caution": "Some of these results are doubtful; see the notes after them.", "structure": {"cell": {"a": 4.831, "c": 9.667}, "sites": [["Li", "2a", 0, 0, 0], ["Mn", "2a", 0, 0, 0.3313], ["In", "2a", 0, 0, 0.6652], ["F", "4c", 0.1932, 0.1932, 0.832], ["F", "4c", 0.1957, 0.1957, 0.1616], ["F", "4c", 0.2001, 0.2001, 0.5018]], "relaxed_in": "r²SCAN+U (U = 1.7 eV on Mn)", "before_relaxation": {"source": "a calculated one from the Alexandria database", "space_group": "P4_2nm", "cell": {"a": 4.915, "c": 9.821}, "sites": [["Li", "2a", 0, 0, 0], ["Mn", "2a", 0, 0, 0.331], ["In", "2a", 0, 0, 0.6653], ["F", "4c", 0.1937, 0.1937, 0.8311], ["F", "4c", 0.1961, 0.1961, 0.1627], ["F", "4c", 0.1983, 0.1983, 0.5015]]}}, "values": {"formation_energy_eV_per_atom": -2.953, "energy_above_hull_meV_per_atom": 16, "band_gap_eV": 2.84, "gap_is_direct": false, "least_direct_gap_eV": 3.05, "density_g_per_cm3": 4.28, "volume_Å3_per_atom": 12.54, "magnetic_order": "ferromagnetic", "kind_of_order_is_decided_in_this_method": false, "net_moment_μB_per_formula_unit": 5.0, "dimensions_of_bonding": 3, "is_polar": true, "nearest_neighbours_Å": {"Li–F": 2.05, "In–F": 2.08, "Mn–F": 2.1}, "neighbours": {"Li": "6 F (2 at 2.05, 2 at 2.06 and 2 at 2.09 Å) [LiF₆ octahedron, angles 78 to 100°]", "Mn": "6 F (2 at 2.10, 2 at 2.12 and 2 at 2.14 Å) [MnF₆ octahedron, angles 78 to 101°]", "In": "6 F (4 at 2.08 and 2 at 2.09 Å) [InF₆ octahedron, angles 79 to 100°]", "F1": "1 In at 2.08 Å, 1 Li at 2.09 Å and 1 Mn at 2.10 Å", "F2": "1 Li at 2.06 Å, 1 In at 2.08 Å and 1 Mn at 2.12 Å", "F3": "1 Li at 2.05 Å, 1 In at 2.09 Å and 1 Mn at 2.14 Å"}, "shortest_distances_of_other_pairs_Å": {"Li–Mn": 3.2, "Mn–In": 3.23, "Li–In": 3.24}, "lowest_mixture_of_other_formulas": [{"formula": "LiInF4", "space_group": "I4_1/a", "share_of_atoms": 0.667, "formation_energy_eV_per_atom": -2.967, "structure_is_from": "our own calculations"}, {"formula": "MnF2", "space_group": "P4_2/mnm", "share_of_atoms": 0.333, "formation_energy_eV_per_atom": -2.953, "structure_is_from": "the Materials Project"}], "energy_above_that_mixture_meV_per_atom": 9}, "measured": ["Measured on LiMnInF6 (hexagonal, LiFeInF6 type): density 4.45 g/cm³ (X-ray density).", "Measured on LiMnInF6 (hexagonal, LiFeInF6 type): density 4.45 g/cm³ (directly measured density)."], "notes_on_the_results": {"notes": ["Another state ties with parallel spins, which are shown by convention.", "The lowest orders that were compared lie within 1 meV per magnetic atom of each other, so in this method the crystal would order only below about 10 K, if at all, unless other pairs of spins couple more strongly.", "Through its 6 F, Li shares edges with 1 Mn and 1 In, and corners with 4 Mn and 4 In. Through its 6 F, Mn shares edges with 1 Li and 1 In, and corners with 4 Li and 4 In. Through its 6 F, In shares edges with 1 Li and 1 Mn, and corners with 4 Li and 4 Mn.", "The crystal lies 16 meV per atom above another structure of this formula, one from OQMD in space group P321. That structure has a formation energy of −2.969 eV per atom and 12.0 Å³ per atom, and is listed with 27 atoms in its primitive cell. On its own mesh of k-points, that structure's gap is 3.0 eV in r²SCAN+U (a full calculation may find another magnetic order, and a gap that differs by about 1 eV).", "The relaxed crystal is itself among the listed phases, one from Alexandria.", "The magnetic order is undecided, since the lowest states are too close to rank with confidence.", "The gap depends on the order: in r²SCAN+U and on the same k-points, another state, with opposed spins and no net moment, has a gap that is 0.25 eV wider.", "Occupations of the d shells' natural orbitals, out of 1 for each spin, with U = 1.7 eV on Mn: Mn, majority 1.00 × 3, 0.99 × 2 and minority 0.07 × 2, 0.02 × 3.", "The band gap is indirect, from R to Γ. Both edges of the gap belong to the majority spin. The least direct gap within one spin lies at Γ."]}, "run_times": {"relaxation_and_ground_state": ["The learned potential PET-OMat, first guess at the structure, which DFT may not use (18 atoms): 12 s on 4 vCPUs (AMD EPYC).", "r²SCAN+U single point, 6 runs (spin-polarised): from 17 s (18 atoms, 75 k-points, light settings) to 25 s (36 atoms, 32 k-points, light settings) on 4 vCPUs (Intel Xeon), summing to 2.1 min.", "r²SCAN+U single point, 6 runs (spin-polarised): from 7 s (36 atoms, 32 k-points, light settings) to 58 s (36 atoms, 96 k-points) on 16 vCPUs, summing to 2.4 min.", "r²SCAN+U relaxation (18 atoms, 75 k-points, spin-polarised, 6 steps): 19 s on 16 vCPUs (AMD EPYC).", "r²SCAN+U single point with band energies, 2 runs (18 atoms, 192 k-points, spin-polarised): 13 s (bands at 18 k-points) and 16 s (bands at 46 k-points) on 16 vCPUs (AMD EPYC).", "Together these used 60 vCPU-minutes."]}}